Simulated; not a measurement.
{"molecule": "Cu(dmap)2", "what": "How bis(1-dimethylamino-2-propoxo)copper ionises, takes up an electron and breaks into ions, in the gas", "formula": "C10H24CuN2O2", "ligands": {"dmap": "1-dimethylamino-2-propoxo"}, "about": "Each species is calculated as one molecule in vacuum, in its lowest form found. Molecules are chosen to fill series, and some have never been made.", "series": ["The ions of Cu(dmap)X, in the gas", "The ions of CuX2, in the gas", "The ions of CuH₂₋ₙ(dmap)ₙ, in the gas", "The ions of CuF₂₋ₙ(dmap)ₙ, in the gas", "The ions of Cu(OH)₂₋ₙ(dmap)ₙ, in the gas", "Ions by the loss of X from Cu(dmap)X, in the gas", "Ions by the loss of dmap from Cu(dmap)X, in the gas", "Ions by the loss of X from CuX2, in the gas"], "method": {"program": "PySCF 2.15.1, with density fitting. Our own code converges most of its orbitals, by direct minimisation, moves the atoms, and does some of its sums in a faster order.", "structures": "Relaxed in ωB97X-D3(BJ) and def2-TZVP (def2-SVP on C and H past 12 atoms), with core potentials beyond Kr, and with diffuse s and p functions for an anion. Differences of its forces gave the harmonic vibrations. Hirshfeld's charges and spins rest on spherical, spin-restricted Hartree–Fock atoms in their ground configurations, with fractional fillings.", "search": "A neutral's shapes, conformers and spins were searched with the learned potential OrbMol-v2, and then with DFT. Each ion was relaxed in its likely spins, first in def2-SVP, from the neutral's structure, from forms that the potential proposed and, with up to 8 atoms, from stretched and bent ones. dmap⁺ also started with a hydrogen moved on to the radical's N, O or S. An ion is given in the lowest form that any start reached, even if its bonds changed. Other isomers weren't searched for, and may lie lower. For Cu(dmap)2⁻, a low form with other bonds that the search had passed over was then tried in ωB97M-V. Whatever its spin, such a further form is given only if, with the shared terms, it's over 0.05 eV below the first in ωB97M-V, and below it in another functional too.", "energies": "Differences of single points on those structures, with all electrons and scalar relativity (X2C), in x2c-TZVPPall with diffuse s, p and d functions (on H, x2c-TZVPall with a diffuse s). Each electronic state is the lowest found in ωB97X-D3(BJ), and the other methods start from it. Open shells are unrestricted, and so is a singlet where that was found to lower it. The main method is ωB97M-V, whose VV10 term is added after convergence, and B2GP-PLYP is a double hybrid. Each species has the spin that is lowest in ωB97M-V, unless all three other functionals put another lower. PBE0, and r²SCAN more so, tend to spread a hole or an extra electron too widely, which makes such ions too stable. An anion counts only if it holds its electron, in ωB97M-V and at its own structure, since the energy of one that doesn't depends on the basis.", "shared_terms": "Every method's value includes the same spin–orbit shift, from two-component X2C with Boettger's screening, in a split-valence basis, with 30% exact and 70% non-collinear Slater exchange, whose spin part is scaled where a transition metal's spin would otherwise change. In tests that scaling itself lowered a state by up to 0.14 eV (2% of an ionisation energy), and which states had it isn't recorded. The shift can also miss much of a degenerate level's lowering, which matters most in small radicals of heavy metals. Adiabatic values and thresholds are for 0 K, with the same unscaled zero-point energies. Vertical ones have none. An affinity is positive where the anion lies below the neutral.", "neutrals_whose_search_was_refined_in_PBE0-D3(BJ)_in_dft": ["Cu(dmap)2", "Cu(dmap)", "dmap"]}, "checks_against_measurements": ["On 24 measured vertical ionisation energies of transition metals' compounds (d⁰ and d¹⁰ halides and oxides, metallocenes and two carbonyls), ωB97M-V is off by a mean of 0.22 eV (2.3%), which passes the limit of 5% that was set beforehand, as do its trends. It had no case like this one, so this counts as unchecked.", "On 23 measured adiabatic ionisation energies of transition metals' compounds (small oxides, carbonyls, Cp compounds and three monofluorides), ωB97M-V is off by a mean of 0.22 eV (2.9%), which passes the limit of 5% that was set beforehand, as do its trends. It had no case like this one, so this counts as unchecked.", "On 36 measured adiabatic electron affinities of transition metals' compounds (mostly oxides and carbonyls, with only two halides), ωB97M-V is off by a mean of 0.20 eV (9.8%), which passes the limit of 12% that was set beforehand, as do its trends. It had no case like this one, so this counts as unchecked.", "On 14 measured vertical detachment energies (two thirds of them of metal halides' closed-shell anions), ωB97M-V is off by a mean of 0.13 eV (2.7%), but that is too few to judge. It gave no value for 1 more. Its mean signed error is -2.0%, and its largest is 0.22 eV. Its differences between related molecules are 17% off, and 5 of the 5 that are clearly not zero have the right sign. The other methods' mean errors are PBE0-D3(BJ) 11.1% on 14, r²SCAN-D4 15.0% on 14, B2GP-PLYP-D3(BJ) 5.4% on 14, CCSD(T) 1.2% on 14.", "On 16 measured thresholds of dissociative ionisation (of halomethanes, three hydrides and three carbonyls), ωB97M-V is off by a mean of 0.25 eV (2.1%), which passes the limit of 3% that was set beforehand, as do its trends. It had no case like this one, so this counts as unchecked.", "Vertical affinities and the other thresholds have no check of their own."], "check_of_the_search": "120 of these molecules, of up to 25 atoms, were drawn at random and calculated again from other starts, with twice the search. Of 63 main-group ones, 59 kept their ionisation energies and adiabatic affinity within 0.05 eV (about 0.5% of an ionisation energy), and in 1 a value changed by over 0.2 eV or only one search found the ion. Of 57 with a transition metal, 54 kept their ionisation energies and adiabatic affinity within 0.05 eV (about 0.5% of an ionisation energy), and in none a value changed by over 0.2 eV or only one search found the ion.", "check_in_a_second_code": "Psi4 1.11 repeated ωB97M-V's single points for 56 small molecules drawn at random, from its own first guess and with no search for the electronic state. Of 99 adiabatic ionisation energies and affinities, 88 agree within 0.02 eV (about 0.2% of an ionisation energy, or 1% of an affinity), and 9 differ by over 0.1 eV. In 8 of those Psi4's total energies are the higher, as they would be if it stopped in a higher state. The median difference is 0.3 meV. ", "doubts": ["Some of these results are doubtful; see the notes after them."], "ionisation": {"vertical_ionisation_energy": {"eV": {"ωB97M-V": 7.2, "PBE0-D3(BJ)": 6.85, "r²SCAN-D4": 6.31, "B2GP-PLYP-D3(BJ)": 6.32}, "agreement": "They agree on its sign, and span 0.89 eV (12% of ωB97M-V's).", "of_which_eV": {"spin–orbit": 0.0}}, "adiabatic_ionisation_energy": {"eV": {"ωB97M-V": 6.72, "PBE0-D3(BJ)": 6.48, "r²SCAN-D4": 5.99, "B2GP-PLYP-D3(BJ)": 6.02}, "agreement": "They agree on its sign, and span 0.73 eV (11% of ωB97M-V's).", "of_which_eV": {"zero-point": 0.1, "spin–orbit": 0.0}}, "the_ion's_relaxation_from_the_neutral's_structure_in_ωB97M-V_eV": -0.58, "the_orbital_that_is_emptied_in_ωB97M-V": {"percent_on": {"Cu 3d": 37, "O 2p": 28, "N 2p": 22, "H 1s": 5}, "rms_radius_Å": 1.9, "without_that_electron_it_is_a": "singlet"}}, "attachment": {"adiabatic_electron_affinity": {"the_ion_is": "rearranged", "eV": {"ωB97M-V": 0.94, "PBE0-D3(BJ)": 0.79, "r²SCAN-D4": 0.7, "B2GP-PLYP-D3(BJ)": 1.43}, "agreement": "They agree on its sign, and span 0.73 eV (78% of ωB97M-V's).", "of_which_eV": {"zero-point": 0.15, "spin–orbit": 0.0}}, "anion's_vertical_detachment_energy": {"the_ion_is": "rearranged", "eV": {"ωB97M-V": 2.85, "PBE0-D3(BJ)": 2.51, "r²SCAN-D4": 2.19, "B2GP-PLYP-D3(BJ)": 3.64}, "agreement": "They agree on its sign, and span 1.45 eV (51% of ωB97M-V's).", "of_which_eV": {"spin–orbit": -0.01}}, "the_extra_electron's_orbital_in_the_relaxed_anion_in_ωB97M-V": {"percent_on": {"Cu 3d": 54, "O 2p": 34}, "rms_radius_Å": 1.7, "without_that_electron_it_is_a": "doublet"}, "notes": ["At the neutral's structure, Cu(dmap)2⁻ isn't bound in these calculations, so no vertical affinity is given.", "Cu(dmap)2⁻ has 2 stretched or broken Cu–N bonds (3.05, 3.90 Å).", "A spectrum is unlikely to show the adiabatic value, since that form is so unlike the neutral, and a barrier may lie between them."]}, "breaking": {"a_threshold_is": "The least energy that an electron has to bring, for two parts at rest in their lowest forms. An ion can appear later than that, since no barrier or rate of breaking is calculated, and attachment happens only at the molecule's resonances, which aren't calculated either. A negative threshold means that the step gives out energy. To break a bond into neutrals or an ion pair, an electron usually has to excite the molecule first, which can take several eV more than the energy given. Only the breaks that are listed were calculated, and another, such as one within a ligand or the loss of H2 or HX, may need less.", "breaks": [{"parts": [{"species": "Cu(dmap)", "name": "(1-dimethylamino-2-propoxo)copper", "spins": {"Cu(dmap)": "singlet", "Cu(dmap)⁺": "doublet", "Cu(dmap)⁻": "doublet"}, "in_ωB97M-V_eV": {"adiabatic ionisation energy": 7.05, "adiabatic electron affinity": 0.37}}, {"species": "dmap", "name": "1-dimethylamino-2-propoxyl radical", "spins": {"dmap": "doublet", "dmap⁺": "singlet", "dmap⁻": "singlet"}, "in_ωB97M-V_eV": {"adiabatic ionisation energy, to dmap⁺ (rearranged)": 4.3, "adiabatic electron affinity": 1.8}, "notes": ["dmap⁺ has 1 stretched or broken C–H bond (2.26 Å) and 1 new N–H contact at a bonding distance (1.04 Å).", "In the search's def2-SVP, the lowest form with the neutral's bonds is a triplet 3.4 eV higher, which may not be a minimum."]}], "thresholds": [{"bond dissociation energy at 0 K": "Cu(dmap)2 → Cu(dmap) + dmap", "eV": {"ωB97M-V": 3.7, "PBE0-D3(BJ)": 3.64, "r²SCAN-D4": 3.8, "B2GP-PLYP-D3(BJ)": 3.33}, "agreement": "They agree on its sign, and span 0.47 eV (13% of ωB97M-V's).", "of_which_eV": {"zero-point": -0.16, "spin–orbit": 0.0}}, {"dissociative ionisation": "e⁻ + Cu(dmap)2 → Cu(dmap)⁺ + dmap + 2 e⁻", "eV": {"ωB97M-V": 10.75, "PBE0-D3(BJ)": 10.46, "r²SCAN-D4": 10.45, "B2GP-PLYP-D3(BJ)": 10.94}, "agreement": "They agree on its sign, and span 0.49 eV (5% of ωB97M-V's).", "of_which_eV": {"zero-point": -0.12, "spin–orbit": 0.0}, "dissociation_energy_of_Cu(dmap)2⁺_into_these_in_ωB97M-V_eV": 4.02}, {"dissociative ionisation": "e⁻ + Cu(dmap)2 → Cu(dmap) + dmap⁺ (rearranged) + 2 e⁻", "eV": {"ωB97M-V": 8.0, "PBE0-D3(BJ)": 8.1, "r²SCAN-D4": 8.43, "B2GP-PLYP-D3(BJ)": 7.5}, "agreement": "They agree on its sign, and span 0.93 eV (12% of ωB97M-V's).", "of_which_eV": {"zero-point": -0.04, "spin–orbit": 0.0}, "dissociation_energy_of_Cu(dmap)2⁺_into_these_in_ωB97M-V_eV": 1.27}, {"dissociative attachment": "e⁻ + Cu(dmap)2 → Cu(dmap)⁻ + dmap", "eV": {"ωB97M-V": 3.32, "PBE0-D3(BJ)": 3.13, "r²SCAN-D4": 3.15, "B2GP-PLYP-D3(BJ)": 2.97}, "agreement": "They agree on its sign, and span 0.35 eV (11% of ωB97M-V's).", "of_which_eV": {"zero-point": -0.22, "spin–orbit": 0.0}, "dissociation_energy_of_Cu(dmap)2⁻_into_these_in_ωB97M-V_eV": 4.26}, {"dissociative attachment": "e⁻ + Cu(dmap)2 → Cu(dmap) + dmap⁻", "eV": {"ωB97M-V": 1.9, "PBE0-D3(BJ)": 2.02, "r²SCAN-D4": 2.24, "B2GP-PLYP-D3(BJ)": 1.44}, "agreement": "They agree on its sign, and span 0.80 eV (42% of ωB97M-V's).", "of_which_eV": {"zero-point": -0.21, "spin–orbit": 0.0}, "dissociation_energy_of_Cu(dmap)2⁻_into_these_in_ωB97M-V_eV": 2.84}, {"ion pair": "e⁻ + Cu(dmap)2 → Cu(dmap)⁻ + dmap⁺ (rearranged) + e⁻", "eV": {"ωB97M-V": 7.62, "PBE0-D3(BJ)": 7.59, "r²SCAN-D4": 7.78, "B2GP-PLYP-D3(BJ)": 7.14}, "agreement": "They agree on its sign, and span 0.64 eV (8% of ωB97M-V's).", "of_which_eV": {"zero-point": -0.1, "spin–orbit": 0.0}}]}], "notes": ["In ωB97M-V the lowest dissociative ionisation here is e⁻ + Cu(dmap)2 → Cu(dmap) + dmap⁺ (rearranged) + 2 e⁻, at 8.00 eV. It's the lowest in the other methods too.", "Of the thresholds given, the lowest whose ion keeps its own bonds is e⁻ + Cu(dmap)2 → Cu(dmap)⁺ + dmap + 2 e⁻, at 10.75 eV.", "In ωB97M-V the lowest dissociative attachment here is e⁻ + Cu(dmap)2 → Cu(dmap) + dmap⁻, at 1.90 eV. It's the lowest in the other methods too."]}, "structures": [{"species": "Cu(dmap)2", "spin": "doublet", "⟨S²⟩_in_ωB97M-V": 0.75, "in_ωB97X-D3(BJ)": {"parts": [{"part": "Cu", "count": 1, "Hirshfeld_charge_e": 0.57, "Hirshfeld_spin": 0.66}, {"part": "dmap", "count": 2, "distances_Å": {"Cu–O": 1.874, "Cu–N": 2.062}, "Hirshfeld_charge_e": -0.29, "Hirshfeld_spin": 0.17}], "angles_degrees": {"N–Cu–N": [180], "N–Cu–O": [87, 93], "O–Cu–O": [176]}, "zero_point_energy_eV": 9.476, "atoms_Å": "Cu 0.000 0.000 0.000; O 1.090 0.192 -1.513; C 2.450 0.065 -1.239; C 3.289 0.822 -2.268; C 2.734 0.587 0.176; N 1.734 0.042 1.115; C 2.001 -1.357 1.471; C 1.593 0.853 2.328; H 2.764 -1.004 -1.280; H 3.078 0.433 -3.275; H 3.025 1.892 -2.254; H 4.370 0.719 -2.073; H 2.609 1.681 0.168; H 3.761 0.357 0.520; H 2.075 -1.967 0.560; H 2.947 -1.449 2.038; H 1.165 -1.729 2.079; H 2.524 0.839 2.926; H 0.754 0.460 2.917; H 1.364 1.891 2.048; O -1.080 -0.307 1.501; C -2.398 -0.624 1.180; C -3.344 -0.255 2.322; C -2.797 0.109 -0.108; N -1.732 -0.048 -1.118; C -1.750 -1.371 -1.752; C -1.760 1.003 -2.140; H -2.510 -1.719 1.000; H -3.281 0.826 2.527; H -3.048 -0.792 3.235; H -4.391 -0.513 2.089; H -2.873 1.184 0.120; H -3.772 -0.229 -0.511; H -0.870 -1.457 -2.405; H -2.673 -1.514 -2.346; H -1.698 -2.155 -0.984; H -0.874 0.893 -2.779; H -2.683 0.944 -2.747; H -1.716 1.987 -1.653"}}, {"species": "Cu(dmap)2⁺", "spin": "singlet", "spins_relaxed": ["singlet", "triplet"], "starts_relaxed": {"by the learned potential": 44, "by DFT": 5}, "in_ωB97X-D3(BJ)": {"parts": [{"part": "Cu", "count": 1, "Hirshfeld_charge_e": 0.68}, {"part": "dmap", "count": 2, "distances_Å": {"Cu–O": 1.787, "Cu–N": 1.927}, "Hirshfeld_charge_e": 0.16}], "angles_degrees": {"N–Cu–N": [178], "N–Cu–O": [89, 91], "O–Cu–O": [179]}, "zero_point_energy_eV": 9.58, "atoms_Å": "Cu 0.000 0.000 0.000; O 1.005 0.249 -1.456; C 2.387 0.008 -1.234; C 3.201 0.703 -2.314; C 2.681 0.524 0.161; N 1.606 0.005 1.065; C 1.848 -1.403 1.462; C 1.470 0.852 2.271; H 2.593 -1.080 -1.281; H 2.909 0.323 -3.304; H 3.024 1.789 -2.292; H 4.277 0.512 -2.177; H 2.603 1.621 0.160; H 3.668 0.236 0.558; H 1.949 -2.034 0.569; H 2.777 -1.464 2.052; H 1.000 -1.747 2.067; H 2.421 0.840 2.827; H 0.658 0.462 2.894; H 1.237 1.881 1.968; O -1.008 -0.223 1.458; C -2.323 -0.673 1.168; C -3.234 -0.370 2.348; C -2.735 0.040 -0.105; N -1.599 -0.084 -1.073; C -1.584 -1.407 -1.744; C -1.643 0.994 -2.085; H -2.319 -1.768 0.998; H -3.265 0.713 2.541; H -2.856 -0.873 3.249; H -4.256 -0.730 2.156; H -2.864 1.110 0.110; H -3.658 -0.345 -0.569; H -0.698 -1.462 -2.387; H -2.496 -1.519 -2.352; H -1.551 -2.208 -0.994; H -0.784 0.891 -2.757; H -2.585 0.917 -2.652; H -1.599 1.969 -1.582"}}, {"species": "Cu(dmap)2⁻", "spin": "singlet", "spins_relaxed": ["singlet", "triplet"], "starts_relaxed": {"by the learned potential": 24, "by DFT": 4}, "in_ωB97X-D3(BJ)": {"parts": [{"part": "Cu", "count": 1, "Hirshfeld_charge_e": 0.26}, {"part": "dmap", "count": 1, "distances_Å": {"Cu–O": 1.85, "Cu–N": 3.054}, "Hirshfeld_charge_e": -0.61}, {"part": "dmap", "count": 1, "distances_Å": {"Cu–O": 1.856, "Cu–N": 3.896}, "Hirshfeld_charge_e": -0.66}], "angles_degrees": {"N–Cu–N": [73], "N–Cu–O": [50, 71, 117, 134], "O–Cu–O": [171]}, "zero_point_energy_eV": 9.33, "atoms_Å": "Cu 0.000 0.000 0.000; O 0.730 -1.679 -0.264; C 1.622 -2.322 0.558; C 2.134 -3.599 -0.131; C 2.843 -1.466 0.949; N 2.538 -0.243 1.682; C 1.845 -0.484 2.930; C 3.726 0.558 1.884; H 1.144 -2.661 1.513; H 2.810 -4.188 0.516; H 1.273 -4.226 -0.408; H 2.669 -3.333 -1.059; H 3.351 -1.173 0.014; H 3.556 -2.095 1.539; H 1.668 0.474 3.443; H 2.422 -1.146 3.619; H 0.867 -0.947 2.737; H 4.478 0.057 2.539; H 4.206 0.765 0.915; H 3.460 1.525 2.341; O -0.842 1.655 -0.021; C -0.764 2.511 1.059; C -1.427 1.927 2.320; C 0.685 2.915 1.401; N 1.471 3.589 0.367; C 1.906 2.736 -0.731; C 0.862 4.807 -0.123; H -1.322 3.450 0.821; H -0.890 1.015 2.634; H -2.464 1.639 2.086; H -1.439 2.642 3.165; H 1.226 1.993 1.670; H 0.679 3.577 2.291; H 1.096 2.502 -1.446; H 2.267 1.777 -0.331; H 2.736 3.234 -1.268; H -0.036 4.630 -0.753; H 1.593 5.368 -0.732; H 0.563 5.447 0.725"}}], "notes_on_the_results": {"doubts": ["ωB97M-V lies 0.35 eV outside the other functionals' range for the vertical ionisation energy, so the main value is unsure. In smaller compounds of transition metals where it did so, CCSD(T) usually lay towards the others.", "The double hybrid lies 0.78 eV outside the other functionals' range for the anion's vertical detachment energy. Either side may be wrong, as where one determinant describes a species badly.", "In B2GP-PLYP-D3(BJ), Cu(dmap)2 at the anion's structure slid away from the electronic state that it started in."]}, "run_times": ["ωB97X-D3(BJ) relaxations of a neutral species, with its vibrations, and its single points in four functionals and with spin–orbit coupling, and its ions at that structure, its Hartree–Fock orbitals and its dipole in small fields, in PySCF (39 atoms): 8,513 s on 16 vCPUs (AMD EPYC).", "search over the ions' shapes, conformers and spins, with the learned potential OrbMol-v2, 3 runs (19 to 39 atoms): 42 to 360 s each on 4 vCPUs (AMD EPYC, Intel Xeon).", "ωB97X-D3(BJ) relaxations of a cation, with its vibrations, and its single points in four functionals and with spin–orbit coupling, in PySCF (39 atoms): 8,303 s on 16 vCPUs (AMD EPYC).", "ωB97X-D3(BJ) relaxations of an anion, with its vibrations, and its single points in four functionals and with spin–orbit coupling, in PySCF (39 atoms): 10,488 s on 16 vCPUs (AMD EPYC).", "ωB97X-D3(BJ) relaxations of an anion, with a single point in ωB97M-V, in PySCF (39 atoms): 471 s on 16 vCPUs (AMD EPYC).", "ωB97X-D3(BJ) relaxations of a neutral species, with its vibrations, and its single points in four functionals and with spin–orbit coupling, and its ions at that structure, its Hartree–Fock orbitals and its dipole in small fields, in PySCF, 2 runs (19 to 20 atoms): 1,420 to 1,452 s each on 8 vCPUs (AMD EPYC).", "ωB97X-D3(BJ) relaxations of a cation, with its vibrations, and its single points in four functionals and with spin–orbit coupling, in PySCF, 2 runs (19 to 20 atoms): 939 to 1,359 s each on 8 vCPUs (AMD EPYC).", "ωB97X-D3(BJ) relaxations of an anion, with its vibrations, and its single points in four functionals and with spin–orbit coupling, in PySCF, 2 runs (19 to 20 atoms): 737 to 1,763 s each on 8 vCPUs (AMD EPYC, Intel Xeon)."]}